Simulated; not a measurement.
{"formula": "Dy3AgGeS7", "space_group": "P6_3", "property": "point defect", "of": {"defect": "Ag on Dy's site"}, "method": {"name": "r²SCAN supercell at one k-point, searched from several starting structures in PBEsol, corrected for its size, and set against HSE06's band edges", "program": "VASP 6.6.1, with our DFT code for the band edges and the permittivity, and pydefect 0.10.1 for the correction"}, "notes": ["Charges from 0 to −4 were calculated, in a supercell of 48 atoms whose images lie 10.0 Å apart. There, at one mean-value k-point, away from Γ, VASP relaxed 17 defect structures with PBEsol, and then, with r²SCAN, the best at each charge that the defect held. A relaxation stops, often at its first step in the second functional, once it is predicted to gain under 4 meV more in the first or 8 meV in the second, and that gain is counted. One that runs out of steps may have up to 50 meV left. The size correction (after Kumagai and Oba) uses a static permittivity of 15.8 to 16.3 by axis.", "Aligned by the mean electrostatic potential, HSE06's valence-band top lies 0.40 eV below r²SCAN's, and its conduction-band bottom 0.20 eV above r²SCAN's, whose gap is 2.33 eV with the supercell's settings. The 4f electrons of Dy are held in the core, so any band edge, level or trapping that they would bring is left out. Unless it is said below, a deep level stays put while those edges move, so its depth changes by that edge's shift.", "The remaining notes are on the crystal's structure and ground state.", "Dy is calculated as trivalent, with its 4f electrons held in the core, so their moment and levels are left out. Its PAW file is pslibrary's, regenerated with an added f projector that was set by agreement with VASP.", "r²SCAN puts Cu's and Ag's filled d levels too high, so such a compound's gap is typically 0.6 to 1.1 eV too narrow, and can close."], "caution": "Some of these results are doubtful; see the notes after them.", "values": {"host_band_gap_eV": 2.92, "stable_charges": [0, -1, -2, -4], "further_charges_may_be_stable": true, "transition_levels": [{"charges": "0/-1", "above_valence_band_eV": null, "below_conduction_band_eV": null}, {"charges": "-1/-2", "above_valence_band_eV": 0.98, "below_conduction_band_eV": 1.95}, {"charges": "-2/-4", "above_valence_band_eV": 2.73, "below_conduction_band_eV": 0.19}], "formation_energy_with_fermi_level_at_valence_band_top_eV": {"0": null, "-1": 2.32, "-2": 3.29, "-4": 8.75}, "formation_energy_with_fermi_level_in_mid_gap_eV": 0.37, "growth_for_these_energies": {"favours_the_defect": "most", "chemical_potentials_from_elements_at_0_K_eV": {"Ag": -0.28, "Dy": -5.96}, "in_equilibrium_with": ["the phases into which the crystal would decompose, in its place", "solid GeS₂ from the Materials Project", "solid Dy₂S₃ (structure by analogy)", "solid Ag₂GeS₃ from our own calculations", "solid Dy₆S₁₁ (structure by analogy)"]}, "opposite_growth": {"chemical_potentials_from_elements_at_0_K_eV": {"Ag": 0.0, "Dy": -5.13}, "in_equilibrium_with": ["the phases into which the crystal would decompose, in its place", "elemental Ag", "solid GeS₂ from the Materials Project", "solid Dy₂S₃ (structure by analogy)", "solid Ag₂GeS₃ from our own calculations"], "adds_to_formation_energy_eV": 0.56}, "unpaired_electrons_outside_4f_shells": {"0": 0, "-1": 1, "-2": 0, "-4": 0}, "capture_of_a_carrier": {"charge_before": -1, "captures": "electron", "zero_phonon_line_eV": 1.95, "relaxation_energy_eV": 0.32, "mean_phonon_energy_meV": 23, "huang_rhys_factor": null, "classical_barrier_to_nonradiative_capture_eV": 2.03, "emission_peak_if_radiative_eV": 1.62, "emission_width_at_300_K_eV": 0.31}}, "structure": {"cell": {"a": 9.981, "c": 5.774}, "sites": [["Ag", "2a", 0, 0, 0], ["Dy", "6c", 0.1332, 0.361, 0.3978], ["Ge", "2b", "1/3", "2/3", 0.813], ["S", "2b", "1/3", "2/3", 0.1919], ["S", "6c", 0.107, 0.275, 0.9366], ["S", "6c", 0.1016, 0.5807, 0.6514]], "relaxed_in": "r²SCAN", "starting_structure": "a guess, made by putting other elements into another crystal's structure, and relaxing or resizing it with learned potentials"}, "ground_state": {"method": "r²SCAN", "program": "our DFT code", "energy_above_hull_meV_per_atom": 10, "magnetic_order_without_4f_moments": "none"}, "notes_on_the_results": {"notes": ["The level (−2/−4) is where those two charges cross, but the charge −3 may be stable between them, since not every starting structure settled in the search for a distortion that traps its hole. The charge of −2 may not be stable at all, since the state at a charge of −3 may lie lower. It isn't clear whether one of its orbitals shifts with a band edge from r²SCAN to HSE06, which leaves its donor level and its acceptor level unsettled.", "At a charge of −2, it has 5 S at 2.64 to 2.96 Å and 1 Ag at 3.06 Å, where Dy had 8 S at 2.77 to 3.20 Å and 1 Ag at 3.21 Å (of which 3 S are now 3.28 to 3.74 Å away), and lies 0.4 Å off the site. At a charge of −1, with one unpaired electron and 63% of the atoms' spin on two Ag and three S, it has 4 S at 2.49 to 2.94 Å and 1 Ag at 2.96 Å, where Dy had 8 S at 2.77 to 3.20 Å and 1 Ag at 3.21 Å (of which 4 S are now 3.25 to 3.86 Å away), and lies 0.9 Å off the site. At a charge of 0, it has 4 S at 2.43 to 2.96 Å and 1 Ag at 2.84 Å, where Dy had 8 S at 2.77 to 3.20 Å and 1 Ag at 3.21 Å (of which 4 S are now 3.27 to 3.82 Å away), and lies 0.9 Å off the site, and one Ag atom has moved 0.8 Å towards the defect's site. At a charge of −4, it has 6 S at 2.63 to 3.21 Å and 1 Ag at 3.02 Å, where Dy had 8 S at 2.77 to 3.20 Å and 1 Ag at 3.21 Å (of which 2 S are now 3.29 to 3.67 Å away), and lies 0.3 Å off the site.", "These energies put the crystal 10 meV per atom above its competing phases of other formulas, which is within the functional's error, so it is taken as level with them, which narrows the chemical potentials' range or fixes them.", "At a charge of −1 the defect can capture an electron from the conduction-band bottom, which frees 1.95 eV. The atoms then move, by 8.4 amu^½ Å in mass-weighted distance, and give 0.32 eV to phonons, so the emission peaks at 1.62 eV. Of that relaxation, 0.13 eV is the correction for the cell's size, mostly for the ions' polarisation beyond it. The motion and its forces are only those within the cell. By the forces that set off that motion, the phonons' mean energy is 23 meV, and so the Huang–Rhys factor is 14. That makes the band 0.20 eV wide at half its height in the cold, and 0.31 eV at 300 K. The two states' parabolas cross 2.0 eV up, which is the classical barrier to capture without light. Any error in HSE06's gap passes into these energies. Stiff modes rule the phonons' mean energy, and far softer ones the atoms' motion, so that Huang–Rhys factor can't be trusted. The electron is taken from its band's edge, though by this method it first traps itself in this crystal, by perhaps 0.19 eV, which would lower the zero-phonon line by as much. In our tests in GaN, this method's emission peaks were 0.15 to 0.9 eV too low.", "Where Ag has a partly filled d or f shell, its levels are less sure, since r²SCAN misplaces such a shell. No run was made at a positive charge, since the search stops where PBEsol shows no level of the defect's own for more holes, so such a state isn't ruled out. Not every starting structure settled in the search for a distortion that traps a hole at a charge of −4, so a lower state at a charge of −3 may have been missed.", "These further numbers aren't settled. With a calculated band mass of 0.79 free-electron masses, a hydrogen-like model would bind the hole at a charge of −3 by roughly 0.68 eV, though it doesn't hold for so tight an orbit.", "These numbers aren't settled, and are only for information. With the Fermi level at the valence-band top, the formation energy came out at 1.68 eV at a charge of 0. Counted from the valence-band top, the runs put the level (0/−1) at 0.64 eV.", "With the Fermi level less than 1.28 eV below the conduction-band bottom its energy is below zero, so it would form until it had pushed the Fermi level back.", "The level (−2/−4) lies inside r²SCAN's own conduction band, and would leave the gap if it moved with that edge to HSE06's. By this method, the last electron at a charge of −4 is bound hardly more deeply, if at all, than one that traps itself in the perfect crystal, which gains perhaps 0.19 eV with its self-interaction avoided. So it may belong or pass to the host, and that charge may not be stable. Only the nearest neighbours are listed, so longer bonds may be left out. HSE06 often makes so wide a gap too narrow, by a few tenths of an eV or, in the widest, by over 2 eV, so levels may lie further from one edge or both than is given, and one just inside the true gap may be missed. The edges' error also passes into the formation energies of charged states, and of those with a shallow or localised carrier."], "on_the_method": {"known_error": "This sort of defect wasn't checked systematically, but donors' levels deeper than 0.1 eV were 0.4 eV from measured ones on average, and anion vacancies' 0.6 eV; formation energies were 0.5 eV off for Schottky and Frenkel pairs, nearly all in halides, and a like calculation of neutral oxygen vacancies was 0.8 eV off."}}, "run_times": {"this_property": ["Our DFT code, r²SCAN single point (24 atoms, 36 k-points): 14 s on 4 vCPUs (AMD EPYC).", "Our DFT code, HSE06 single point with band energies (24 atoms, 36 k-points, bands at 4 k-points): 11 min on 16 vCPUs (Intel Xeon).", "Our DFT code, r²SCAN single point with band energies (24 atoms, 45 k-points, bands at 4 k-points): 22 s on 4 vCPUs (AMD EPYC).", "Our DFT code, r²SCAN DFPT Γ-point phonons, permittivity and Born charges with their ground state (24 atoms, 45 k-points, 288-point k-mesh for the field's response in a reduced basis): 26 min on 16 vCPUs (Intel Xeon).", "pydefect, finite-size charge corrections, 19 runs: 2 to 3 s each on 4 vCPUs (AMD EPYC), summing to 46 s.", "Its runs, timed or not, include those on the perfect crystal, and any on an element, but not those behind its hull of competing phases."]}}